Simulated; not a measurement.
{"formula": "UIrS4", "space_group": "P2/m", "property": "magnetic ordering temperature, exchange couplings and magnons", "method": {"name": "r²SCAN linear response, with a classical Monte Carlo", "program": "The DFT code and UppASD 6.0.2", "known_error": "Our tests had too few crystals with such spins to give its error."}, "notes": ["These values belong to the calculated collinear order, which may well not be the real one, and another order would have others.", "The spins are turned slightly, with all the electrons free to relax, and the energy is mapped on E = −Σ J e·e over pairs of unit vectors, so a positive J favours parallel spins.", "The response is on a k-mesh of 120 points, with 132 empty bands and a smearing of 0.05 eV.", "The Curie–Weiss temperature is much rougher than an ordering temperature, and can have the wrong sign where couplings compete.", "With the same couplings, quantum spins S would have mean-field and Curie–Weiss temperatures (S + 1)/S times as large as these classical ones.", "The remaining notes are on the crystal's structure and ground state.", "A partly filled 5f shell has several states in r²SCAN, and a calculation can end in one that is up to 0.1 eV per atom above the lowest, with another gap and another ranking of the magnetic orders.", "The ground state's moments on uranium are the spins alone, without the orbital moments that spin–orbit coupling brings. The real moments on uranium, and their order, may be quite different, or they may vanish.", "r²SCAN puts the filled 5f levels of uranium too high and the empty ones too low, so the real gap may be much wider than r²SCAN's.", "With spin–orbit coupling a gap in r²SCAN+rVV10 is usually too narrow, so it needn't be nearer the real one than the gap without.", "r²SCAN+rVV10 can choose the wrong magnetic order, or give one to a crystal that really has none."], "caution": "Some of these results are doubtful; see the notes after them.", "structure": {"cell": {"a": 5.791, "b": 3.757, "c": 5.919, "beta": 87.2}, "sites": [["U", "1a", 0, 0, 0], ["Ir", "1e", 0.5, 0.5, 0], ["S", "2m", 0.3636, 0, 0.233], ["S", "2n", 0.1907, 0.5, 0.7407]], "relaxed_in": "r²SCAN+rVV10", "starting_structure": "a calculated one from the Alexandria database"}, "values": {"neel_temperature_K": null}, "ground_state": {"method": "r²SCAN+rVV10", "program": "dft", "energy_above_hull_meV_per_atom": 72, "magnetic_order": "antiferromagnetic"}, "notes_on_the_results": {"notes": ["Because of the f moments of U, none of the figures below is given as a value.", "In this calculation it is an insulator, with a gap of 0.32 eV. That is judged on a k-mesh, between whose points so narrow a gap may close. Its spins are U 1.00 μB, with what they induce around them. Spin–orbit coupling is left out, and the functional describes the f moments of U badly, so what follows may be far from the truth.", "The chief couplings in meV, each with the first atom's number of such neighbours and how their spins lie: U–U +8.3 (2 at 3.76 Å, parallel), +0.9 (2 at 5.79 Å, opposed), +1.0 (4 at 6.90 Å, opposed), −0.23 (2 at 8.48 Å, opposed).", "All of one atom's couplings add up to: U +11.5 meV. In such a sum each counts as positive where it favours this order. The model fades them out between 7 and 14 Å, and each sum is of the faded ones, though the chief couplings are given whole. In the model, parallel spins lie 5.4 meV per spin below this order, with the structure held.", "Cooled in UppASD, the model ends in another collinear order, 5.8 meV per spin below this order. That gain is 50.3% of the cooled state's energy. In that state the U–U pairs at 5.79 Å that are opposed in this order have a mean cosine of +1.00, and the U–U pairs at 6.90 Å that are opposed in this order have a mean cosine of +1.00.", "In a classical Monte Carlo (UppASD) the cooled state orders at 47 K, against 89 K in mean field. That state isn't the collinear order that was calculated. Couplings from small turns may not hold so far from the calculated order, so they suggest only that turning some spins would lower it. The Curie–Weiss temperature is +86 K for these classical spins.", "The remaining notes are on the crystal's structure and ground state.", "The crystal's relaxation moved far from the starting structure."]}, "run_times": {"this_property": ["r²SCAN single point (12 atoms, 60 k-points, spin-polarised, light settings): 20 s on 4 vCPUs (Intel Xeon).", "r²SCAN single point with exchange couplings (12 atoms, 120 k-points, spin-polarised): 10 min on 16 vCPUs (Intel Xeon).", "UppASD, classical Heisenberg Monte Carlo temperature scan with the model's ground state (2 spins and 98 couplings per cell, supercells of some thousands of spins): 23 s on 16 vCPUs (Intel Xeon).", "Together these used 2.8 vCPU-hours."]}}